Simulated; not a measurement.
{"formula": "CsEuI2Cl", "space_group": "P4/mbm", "property": "magnetic ground state among collinear orders", "method": {"name": "r²SCAN+rVV10", "program": "dft", "known_error": "On compounds whose moments are Eu's in our tests, it told rightly whether a magnet has a net moment or is an antiferromagnet in 40 of 65, gave a net moment to 25 of the 51 antiferromagnets, and gave moments to all 6 that have no magnetic order. Its competing phases and elements may have used any of our builds. Put on one zero, their energies agreed within 0.13 meV per atom in nine of ten, but about one magnetic run in fifty ended in another state."}, "notes": ["The moments are spins alone, and a site's is that within a sphere whose radius is about 0.4 of its atom's shortest bond.", "The values with spin–orbit coupling rest on a further run, with no atom moved and the spins started along c. All the others leave it out.", "r²SCAN can make the volume of a compound of divalent Eu 5% too small.", "r²SCAN puts europium's filled 4f states too high, so the real gap may be much wider than r²SCAN's.", "With spin–orbit coupling a gap in r²SCAN+rVV10 is usually too narrow, so it needn't be nearer the real one than the gap without."], "caution": "Some of these results are doubtful; see the notes after them.", "values": {"magnetic_order": "antiferromagnetic", "kind_of_order_is_decided_in_this_method": false, "net_moment_μB_per_formula_unit": 0.0, "site_moments_μB": {"Eu": [6.84, -6.84]}, "with_spin_orbit": {"sizes_of_spin_moments_μB": {"Eu": 6.82}}, "without_it_on_the_same_k_points": {"sizes_of_spin_moments_μB": {"Eu": 6.84}}, "list_of_orders": [{"order": "the ground state's order (spins opposed in none of the Eu–Eu pairs at 5.53 Å and all at 6.35 Å)", "energy_meV_per_magnetic_atom": -0.1}, {"order": "parallel spins", "energy_meV_per_magnetic_atom": 0}, {"order": "spins opposed in none of the Eu–Eu pairs at 5.53 Å and half at 6.35 Å", "energy_meV_per_magnetic_atom": 0.0}, {"order": "spins opposed in all of the Eu–Eu pairs at 5.53 Å and all at 6.35 Å", "energy_meV_per_magnetic_atom": 0.8}]}, "structure": {"cell": {"a": 8.977, "c": 5.534}, "sites": [["Cs", "2c", 0, 0.5, 0.5], ["Eu", "2a", 0, 0, 0], ["I", "4g", 0.235, 0.735, 0], ["Cl", "2b", 0, 0, 0.5]], "relaxed_in": "r²SCAN+rVV10", "starting_structure": "a calculated one, made by putting other elements into a structure from the Materials Project or the Crystallography Open Database and relaxing it with the learned potential PET-OMat"}, "ground_state": {"method": "r²SCAN+rVV10", "program": "dft", "energy_above_hull_meV_per_atom": 71}, "notes_on_the_results": {"notes": ["By their coarse meshes of k-points, the list's energies can be several meV off.", "The magnetic order is undecided, since the lowest states are too close to rank with confidence. One of them has a net moment of 7.0 μB per formula unit, and the values are for another. Spins are parallel out to 5.53 Å, and opposed in all of the Eu–Eu pairs at 6.35 Å and in all at 8.42 Å. The spins form alternating (100) layers, 4.5 Å apart. The pairs that I or Cl bridges at over 140° are Eu–Cl–Eu at 5.53 Å (180°), all parallel; and Eu–I–Eu at 6.35 Å (173°), all opposed.", "This is the lowest state found from six collinear starts. The list's distances and energies, per Eu, are from rougher runs with fewer k-points, on the structure relaxed from parallel spins. With the full k-points, and relaxed only where that promised a gain, this state lies 0.1 meV per Eu below parallel spins. Relaxing this order promised next to no gain, so its structure is the one to which the parallel start relaxed. The gap depends on the order: in r²SCAN+rVV10 and on the same k-points, another state, with a net moment of 7.0 μB per formula unit, has a gap that is 0.24 eV narrower. The list leaves out further states, from +1.0 up."]}}